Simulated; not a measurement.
{"property": "hyperfine couplings of a paramagnetic defect, as ESR and ENDOR would see them", "host": "bulk hexagonal BN", "formula": "BN", "defect": "Be on a site of B next to Be on a site of B", "symbol": "Be_B–Be_B", "charge": -1, "spin_S": "1/2", "method": "Every coupling is calculated by DFT, and not measured, in the plane-wave PAW program VASP 6.6.1 (a patched build), with the tensors as in Szász, Hornos, Marsman and Gali (Phys. Rev. B 88, 075202). Each is under its method's name: the screened hybrid HSE06; DD-PBE0, an unscreened hybrid with a share of 1/ε∞ = 0.262 of exact exchange (with ε∞ from r²SCAN in our DFT code); the meta-GGA r²SCAN; or the GGA PBEsol. With less exact exchange a trapped carrier tends to spread further. The cell has 168 sites, on the measured lattice (Wyckoff, Crystal Structures, volume 1, 1963), with the Γ point alone, a cutoff of 400 eV and the PAW files B, Be_sv and N. The starting structure and the spin came from an earlier search over sites, shapes and spins, in r²SCAN and HSE06 in our DFT code. HSE06 relaxed it at that spin, aiming at forces under 0.05 eV/Å. Each method was then made self-consistent at that one structure and spin, from HSE06's orbitals. The contact term includes VASP's perturbative term for the core's polarisation at B and N, which VASP finds with a GGA's potential in every method. The calculation is scalar-relativistic, with no spin–orbit coupling, and so has no g shift and no orbital term. It has no vibrations either. Nuclear spins, moments and abundances are from EasySpin's table, after Stone (IAEA INDC(NDS)-0658 and 0650).", "lab_check": "For nuclei other than transition-metal guests' own, the method passed its check against 73 measured couplings of 45 centres: HSE06's median error in a coupling's size was 7%, with 65 within 30%. DD-PBE0's was 7%, r²SCAN's 10% and PBEsol's 19%. HSE06's median error in 16 measured quadrupole couplings' sizes was 8%, and 58 of 71 centres had the point group of their source's model. Signs weren't checked, and many of the measured values were read from abstracts or from others' tables. Another 8 measured centres have no finished calculation.", "known_error": "In tests in HSE06 on a few centres, the largest coupling of the atom with the most spin changed by up to 7% in a cell twice as large (5 centres, in SiC, AlN, Si₃N₄ and HfO₂), by up to 3% with a higher cutoff and finer grids (9 centres), and by under 1% when relaxed further (10). In the first two of those tests, weaker couplings changed by up to 11% and 6%. All of those were at the Γ point. For five more centres in smaller cells of InGaZnO₄, In₂O₃ and ZnO, three of them at a mean-value point, the higher cutoff and finer grids changed none by over 4%. In narrower gaps the spin reaches further, and the errors are larger: for Se⁺ in Si, in PBEsol, 512 sites on a mesh changed the nearest Si's coupling by about 20%, and a weaker one by over a factor of two. Each PAW file was tested on a few small radicals or free ions, against all-electron X2C in PySCF in the same functional, with the coupling's operator by our own code. Each isotope below has VASP's error in a for the worst test with s-like spin, and for the worst with pure p or d spin, whose a comes from polarisation alone, where there was such a test. Those errors are percentages of the all-electron HSE06 value, and a positive one lies on the side away from zero. With p or d spin, much of r²SCAN's and PBEsol's difference from HSE06 in a is this error in the core's treatment, so b and the atoms' spins compare the functionals more fairly. The field gradients weren't tested in that way. Quadrupole couplings of B, Zn, Ga, Ge and In may be somewhat off. Searching 61 defects again, with three times the random moves, found a lower state at 7 of their 183 stable charges (4%).", "definitions": "Couplings are for H = S·A·I, with the state's whole spin S, and include the sign of the isotope's magnetic moment. The isotropic part a is the contact term. The axial part b is half of the dipolar principal value of largest size, so an axial tensor has a + 2b along its axis and a − b across it. At g = 2, 28.0 MHz splits a line by 1 mT. Vzz is the electric field gradient's principal value of largest size, and η is |Vxx − Vyy|/|Vzz|. In the methods other than HSE06, b and Vzz are from the principal values whose axes lie nearest to HSE06's. An atom's spin is the net spin, in electrons, of all the space that is nearer to it than to any other atom, so a vacancy's is shared among its neighbours. The parts by angular momentum are those within its PAW sphere, which misses much of a diffuse orbital and can take in some of a neighbour's. Places are in Å from the defect's middle. They and the axes are in the Cartesian frame of the primitive cell below. A small v is a vacancy.", "notes": ["The quadrupole coupling of Be may be somewhat too large, through its PAW file.", "In r²SCAN the a of Be is a little rough. "], "structure_in_HSE06": {"in_words": "One Be lies on a 3-fold site of B, with 3 N at 1.55 to 1.58 Å. One Be lies on a 3-fold site of B, with 3 N at 1.55 to 1.58 Å. Those two atoms are 2.60 Å apart.", "atoms_as_element_x_y_z_spin": ["Be 0.64 1.10 -0.27 0.02", "Be -0.64 -1.10 0.27 0.02", "N 0.71 -1.84 0.14 0.01", "N 1.95 0.30 -0.14 0.01", "N 0.58 2.65 -0.10 0.04", "N -2.00 -1.82 0.09 0.04", "N -0.78 0.45 0.01 0.71"]}, "spin_on_all_atoms_by_element": {"HSE06": {"B": 0.02, "Be": 0.04, "N": 0.94}, "DD-PBE0": {"B": 0.02, "Be": 0.04, "N": 0.94}, "r²SCAN": {"B": 0.02, "Be": 0.03, "N": 0.95}, "PBEsol": {"B": 0.04, "Be": 0.04, "N": 0.92}}, "isotopes": {"⁹Be": {"I": "3/2", "γ/2π_MHz/T": -5.983, "Q_barn": 0.0529, "natural_abundance_percent": 100.0, "tests_on_radicals": {"with s-like spin": {"all_electron_a_in_HSE06_MHz": -180, "VASP's_error_percent": {"HSE06": 0, "r²SCAN": -8, "PBEsol": 1}}, "VASP's_error_in_b_in_HSE06_percent": -4}}, "¹⁴N": {"I": "1", "γ/2π_MHz/T": 3.078, "Q_barn": 0.02044, "natural_abundance_percent": 99.632, "tests_on_radicals": {"with s-like spin": {"all_electron_a_in_HSE06_MHz": 127, "VASP's_error_percent": {"HSE06": 2, "r²SCAN": 13, "PBEsol": 5}}, "with pure p spin": {"all_electron_a_in_HSE06_MHz": 26.2, "VASP's_error_percent": {"HSE06": 6, "r²SCAN": 67, "PBEsol": 22}}, "VASP's_error_in_b_in_HSE06_percent": 3}}, "¹¹B": {"I": "3/2", "γ/2π_MHz/T": 13.663, "Q_barn": 0.04059, "natural_abundance_percent": 80.1, "tests_on_radicals": {"with s-like spin": {"all_electron_a_in_HSE06_MHz": 375, "VASP's_error_percent": {"HSE06": 1, "r²SCAN": 2, "PBEsol": 4}}, "with pure p spin": {"all_electron_a_in_HSE06_MHz": -22.0, "VASP's_error_percent": {"HSE06": 99, "r²SCAN": -81, "PBEsol": 5}}, "VASP's_error_in_b_in_HSE06_percent": 2}}}, "about_the_shells": "No symmetry was imposed on the runs. The approximate point group has those of the crystal's operations that keep the nearby atoms within 0.07 Å (0.2 Å in a flexible network, if its bonds match), and the main spins and their couplings within 15%, in HSE06 or on a mesh if one was run. Spins and tensors are averaged over it, since the supercell and its k-point often have less symmetry than the defect. Where they split like nuclei by more than that, the group found is too low. A shell is the nuclei of one element that lie about as far from the defect's middle and whose principal values match within about 5% of the largest, by symmetry or by chance. Its values are their mean, and its place, neighbours and axis are those of one of them. Only the defect's own atoms, those with the most spin and the most strongly coupled are given, and none that lies nearly as close to the defect's image in the next cell. The values are for one frozen structure, whose spin can be gathered on fewer atoms than ESR finds. A real centre that hops or tunnels between like distortions shows their average, and one on another of the host's sites may differ.", "approximate_point_group": "C2", "shells": [{"nucleus": "⁹Be", "count": 2, "role": "the defect's own", "place_Å": "-0.64 -1.10 0.27", "from_the_nearest_atom_with_the_most_spin_Å": 1.58, "neighbours": "3 N at 1.55 to 1.58 Å", "spin_on_each_atom": {"HSE06": 0.018, "DD-PBE0": 0.018, "r²SCAN": 0.015, "PBEsol": 0.02}, "spin_in_its_sphere_in_HSE06": {"s": -0.003, "p": 0.011}, "isotropic_a_MHz": {"HSE06": 3.67, "DD-PBE0": 3.65, "r²SCAN": 4.74, "PBEsol": 3.12}, "axial_b_MHz": {"HSE06": -2.09, "DD-PBE0": -2.11, "r²SCAN": -2.01, "PBEsol": -1.79}, "principal_values_in_HSE06_MHz": [5.95, 5.58, -0.5], "axis_of_b_in_HSE06": "-0.08 0.92 -0.38", "quadrupole_coupling_eQVzz/h_MHz": {"HSE06": 2.36, "DD-PBE0": 2.36, "r²SCAN": 2.24, "PBEsol": 2.26}, "η_in_HSE06": 0.46}, {"nucleus": "¹⁴N", "count": 1, "role": "the one with the most spin in HSE06", "place_Å": "-0.78 0.45 0.01", "neighbours": "1 B at 1.41 Å and 2 Be at 1.58 Å", "spin_on_each_atom": {"HSE06": 0.706, "DD-PBE0": 0.713, "r²SCAN": 0.657, "PBEsol": 0.543}, "spin_in_its_sphere_in_HSE06": {"s": 0.015, "p": 0.476}, "isotropic_a_MHz": {"HSE06": 16.9, "DD-PBE0": 16.8, "r²SCAN": 35.7, "PBEsol": 9.81}, "core's_part_of_a_in_HSE06_MHz": -34.1, "axial_b_MHz": {"HSE06": 35.0, "DD-PBE0": 35.3, "r²SCAN": 33.3, "PBEsol": 27.1}, "principal_values_in_HSE06_MHz": [86.8, -18.5, -17.7], "axis_of_b_in_HSE06": "0.33 0.58 0.75", "quadrupole_coupling_eQVzz/h_MHz": {"HSE06": 6.21, "DD-PBE0": 6.27, "r²SCAN": 5.76, "PBEsol": 4.84}, "η_in_HSE06": 0.28}, {"nucleus": "¹¹B", "count": 1, "place_Å": "-2.00 1.16 0.00", "from_the_nearest_atom_with_the_most_spin_Å": 1.41, "neighbours": "3 N at 1.41 to 1.44 Å", "spin_on_each_atom": {"HSE06": 0.006, "DD-PBE0": 0.007, "r²SCAN": -0.001, "PBEsol": 0.009}, "spin_in_its_sphere_in_HSE06": {"s": -0.005, "p": -0.01}, "isotropic_a_MHz": {"HSE06": -23.9, "DD-PBE0": -24.2, "r²SCAN": -27.0, "PBEsol": -16.7}, "core's_part_of_a_in_HSE06_MHz": 1.69, "axial_b_MHz": {"HSE06": 3.37, "DD-PBE0": 3.39, "r²SCAN": 3.1, "PBEsol": 2.6}, "principal_values_in_HSE06_MHz": [-27.8, -26.9, -17.2], "axis_of_b_in_HSE06": "0.87 -0.50 0.00", "quadrupole_coupling_eQVzz/h_MHz": {"HSE06": 3.88, "DD-PBE0": 3.91, "r²SCAN": 3.9, "PBEsol": 3.57}, "η_in_HSE06": 0.06}, {"nucleus": "¹⁴N", "count": 2, "place_Å": "-2.00 -1.82 0.09", "from_the_nearest_atom_with_the_most_spin_Å": 2.59, "neighbours": "2 B at 1.41 Å and 1 Be at 1.56 Å", "spin_on_each_atom": {"HSE06": 0.043, "DD-PBE0": 0.042, "r²SCAN": 0.057, "PBEsol": 0.072}, "spin_in_its_sphere_in_HSE06": {"s": 0.003, "p": 0.034}, "isotropic_a_MHz": {"HSE06": 6.19, "DD-PBE0": 6.18, "r²SCAN": 8.23, "PBEsol": 6.34}, "core's_part_of_a_in_HSE06_MHz": -2.41, "axial_b_MHz": {"HSE06": 2.64, "DD-PBE0": 2.57, "r²SCAN": 3.43, "PBEsol": 4.05}, "principal_values_in_HSE06_MHz": [11.5, 3.63, 3.46], "axis_of_b_in_HSE06": "0.61 0.62 -0.50", "quadrupole_coupling_eQVzz/h_MHz": {"HSE06": -1.87, "DD-PBE0": -1.87, "r²SCAN": -1.88, "PBEsol": -1.78}, "η_in_HSE06": 0.34}, {"nucleus": "¹⁴N", "count": 2, "place_Å": "-3.22 0.39 -0.03", "from_the_nearest_atom_with_the_most_spin_Å": 2.44, "neighbours": "3 B at 1.43 to 1.47 Å", "spin_on_each_atom": {"HSE06": 0.034, "DD-PBE0": 0.033, "r²SCAN": 0.035, "PBEsol": 0.033}, "spin_in_its_sphere_in_HSE06": {"s": 0.002, "p": 0.025}, "isotropic_a_MHz": {"HSE06": 3.25, "DD-PBE0": 3.28, "r²SCAN": 3.94, "PBEsol": 2.24}, "core's_part_of_a_in_HSE06_MHz": -1.91, "axial_b_MHz": {"HSE06": 1.96, "DD-PBE0": 1.94, "r²SCAN": 2.05, "PBEsol": 1.87}, "principal_values_in_HSE06_MHz": [7.16, 1.53, 1.05], "axis_of_b_in_HSE06": "-0.60 -0.24 0.76", "quadrupole_coupling_eQVzz/h_MHz": {"HSE06": -0.42, "DD-PBE0": -0.41, "r²SCAN": -0.44, "PBEsol": -0.49}, "η_in_HSE06": 0.97}, {"nucleus": "¹¹B", "count": 2, "place_Å": "-1.93 -3.23 0.04", "from_the_nearest_atom_with_the_most_spin_Å": 3.86, "neighbours": "3 N at 1.41 to 1.47 Å", "spin_on_each_atom": {"HSE06": 0.003, "DD-PBE0": 0.003, "r²SCAN": 0.004, "PBEsol": 0.005}, "spin_in_its_sphere_in_HSE06": {"s": 0.001, "p": 0.002}, "isotropic_a_MHz": {"HSE06": 2.33, "DD-PBE0": 2.32, "r²SCAN": 2.52, "PBEsol": 3.02}, "core's_part_of_a_in_HSE06_MHz": -0.2, "axial_b_MHz": {"HSE06": 1.01, "DD-PBE0": 0.99, "r²SCAN": 1.24, "PBEsol": 1.39}, "principal_values_in_HSE06_MHz": [4.35, 1.54, 1.1], "axis_of_b_in_HSE06": "-0.02 0.98 0.19", "quadrupole_coupling_eQVzz/h_MHz": {"HSE06": 3.69, "DD-PBE0": 3.71, "r²SCAN": 3.71, "PBEsol": 3.41}, "η_in_HSE06": 0.22}, {"nucleus": "¹¹B", "count": 2, "place_Å": "-3.20 -1.08 0.01", "from_the_nearest_atom_with_the_most_spin_Å": 2.86, "neighbours": "3 N at 1.41 to 1.47 Å", "spin_on_each_atom": {"HSE06": 0.004, "DD-PBE0": 0.004, "r²SCAN": 0.003, "PBEsol": 0.005}, "spin_in_its_sphere_in_HSE06": {"p": 0.002}, "isotropic_a_MHz": {"HSE06": -2.99, "DD-PBE0": -2.93, "r²SCAN": -4.13, "PBEsol": -3.61}, "core's_part_of_a_in_HSE06_MHz": -0.34, "axial_b_MHz": {"HSE06": 0.57, "DD-PBE0": 0.58, "r²SCAN": 0.55, "PBEsol": 0.43}, "principal_values_in_HSE06_MHz": [-3.71, -3.41, -1.86], "axis_of_b_in_HSE06": "0.88 0.47 -0.11", "quadrupole_coupling_eQVzz/h_MHz": {"HSE06": 3.74, "DD-PBE0": 3.76, "r²SCAN": 3.77, "PBEsol": 3.48}, "η_in_HSE06": 0.26}, {"nucleus": "¹¹B", "count": 1, "place_Å": "1.93 -1.11 0.00", "from_the_nearest_atom_with_the_most_spin_Å": 3.13, "neighbours": "3 N at 1.42 to 1.45 Å", "spin_on_each_atom": {"HSE06": 0.003, "DD-PBE0": 0.003, "r²SCAN": 0.004, "PBEsol": 0.005}, "spin_in_its_sphere_in_HSE06": {"p": 0.002}, "isotropic_a_MHz": {"HSE06": -0.76, "DD-PBE0": -0.73, "r²SCAN": -0.89, "PBEsol": -1.04}, "core's_part_of_a_in_HSE06_MHz": -0.4, "axial_b_MHz": {"HSE06": -0.49, "DD-PBE0": -0.49, "r²SCAN": -0.54, "PBEsol": -0.56}, "principal_values_in_HSE06_MHz": [-1.74, -0.58, 0.06], "axis_of_b_in_HSE06": "-0.33 -0.57 0.75", "quadrupole_coupling_eQVzz/h_MHz": {"HSE06": 3.85, "DD-PBE0": 3.87, "r²SCAN": 3.89, "PBEsol": 3.6}, "η_in_HSE06": 0.25}], "agreement_between_methods": {"about": "Each is against HSE06. The overlap is 1 − Σ|s − s′|/Σ(|s| + |s′|) over all atoms, and is 1 where their spins are the same. The counts and the mean are over the shells above that have a principal value of 5 MHz or more in HSE06, and the mean is of the changes' sizes, in the principal value whose axis lies nearest to that of HSE06's largest. DD-PBE0 has nearly HSE06's share of exact exchange in this host, so their agreement is little test.", "DD-PBE0": {"overlap_of_the_atoms'_spins": 0.99, "shells_with_the_same_sign_of_a": "5 of 5", "same_strongest_shell": true, "mean_change_in_the_largest_principal_value_percent": 1}, "r²SCAN": {"overlap_of_the_atoms'_spins": 0.94, "shells_with_the_same_sign_of_a": "5 of 5", "same_strongest_shell": true, "mean_change_in_the_largest_principal_value_percent": 18}, "PBEsol": {"overlap_of_the_atoms'_spins": 0.83, "shells_with_the_same_sign_of_a": "5 of 5", "same_strongest_shell": true, "mean_change_in_the_largest_principal_value_percent": 21}}, "host_crystal": {"space_group": "P6_3/mmc", "primitive_cell_Å": ["2.5040 0.0000 0.0000", "-1.2520 2.1685 0.0000", "0.0000 0.0000 6.6610"], "supercell_matrix": [[-2, 3, -1], [-2, 3, 1], [5, 3, -1]], "nearest_image_Å": 12.8}, "run_times": ["a rough start in PBEsol or PBEsol+U, an HSE06 relaxation, and the couplings in HSE06 and then in the three other methods, in VASP (168 atoms): 5,059 s on 16 vCPUs (AMD EPYC)."]}